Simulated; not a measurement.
{"formula": "ScRh5In4", "space_group": "P4/mmm", "property": "electric field gradients and quadrupole couplings", "method": {"name": "r²SCAN", "program": "dft", "known_error": "In our tests on 74 crystals, 83 quadrupole couplings of various elements lay typically 10% from the measured ones, and within 25% four times in five, though small ones can be far off."}, "notes": ["The gradients are for atoms at rest. Vzz is the tensor's principal value of largest size. A coupling is the size of eQVzz/h, for the isotope's tabulated quadrupole moment Q (Stone, IAEA, INDC(NDS)-0833, 2021). A site's number counts its element's sites in the structure's order.", "Spin–orbit coupling is left out, which can move the gradients at and beside In. In our tests it moved some heavy elements' by next to nothing, and Bi's in Bi₂Se₃ by over half."], "caution": "Some of these results are doubtful; see the notes after them.", "structure": {"cell": {"a": 3.228, "c": 15.793}, "sites": [["Sc", "1a", 0, 0, 0], ["Rh", "1d", 0.5, 0.5, 0.5], ["Rh", "2h", 0.5, 0.5, 0.0988], ["Rh", "2h", 0.5, 0.5, 0.2999], ["In", "2g", 0, 0, 0.1993], ["In", "2g", 0, 0, 0.3998]], "relaxed_in": "r²SCAN", "starting_structure": "a calculated one from the Alexandria database"}, "values": {"sites": {"Sc": {"Vzz_1e21_V_per_m2": 0.81, "asymmetry": 0.0, "isotope": "45Sc", "quadrupole_coupling_size_MHz": 4.3, "highest_NQR_line_MHz": 0.921}, "Rh1": {"Vzz_1e21_V_per_m2": -0.75, "asymmetry": 0.0}, "Rh2": {"Vzz_1e21_V_per_m2": -2.01, "asymmetry": 0.0}, "Rh3": {"Vzz_1e21_V_per_m2": -0.95, "asymmetry": 0.0}, "In1": {"Vzz_1e21_V_per_m2": -2.13, "asymmetry": 0.0, "Vzz_axis": "along c", "isotope": "115In", "quadrupole_coupling_size_MHz": 39.8, "highest_NQR_line_MHz": 6.64}, "In2": {"Vzz_1e21_V_per_m2": 0.55, "asymmetry": 0.0, "Vzz_axis": "along c", "isotope": "115In", "quadrupole_coupling_size_MHz": 10.3, "highest_NQR_line_MHz": 1.72}}}, "ground_state": {"method": "r²SCAN", "program": "dft", "energy_above_hull_meV_per_atom": 40, "magnetic_order": "none"}, "notes_on_the_results": {"notes": ["By Löwdin's projections, In1's p orbital along the axis of Vzz holds 0.76 electrons, and the two across it 0.71 each on average; In2's p orbital along the axis of Vzz holds 0.69 electrons, and the two across it 0.70 each on average. These counts move charge from anions to cations, so they compare only between sites with like neighbours, and to about 0.03 electron. In our tests an imbalance of under 0.2 electron followed the gradient poorly.", "At Sc, Rh1, Rh2 and Rh3, a coarser mesh of k-points may change the gradient by up to a quarter, or by 0.04 × 10²¹ V/m² where it is small."]}, "run_times": {"this_property": ["r²SCAN single point with electric field gradients (10 atoms, 2,400 k-points): 14 s on 16 vCPUs (AMD EPYC).", "r²SCAN single point with electric field gradients (10 atoms, 1,176 k-points): 30 s on 4 vCPUs (AMD EPYC).", "r²SCAN single point (10 atoms, 512 k-points): 20 s on 4 vCPUs (AMD EPYC).", "Together these used 7.1 vCPU-minutes."]}}